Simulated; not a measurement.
{"formula": "Ba(AsF6)2", "space_group": "P1", "property": "large polarons", "method": {"name": "r²SCAN+rVV10, by Fröhlich's model and Feynman's solution of it, from the band masses, the Born charges and the vibrations at Γ, with the response to a field in r²SCAN", "program": "dft", "known_error": "In our tests on six simple semiconductors and halides, the electrons' coupling lay within 20% of the value that follows from measurements in five (listed by Devreese, arXiv:cond-mat/0004497) and was half of it in CuCl (whose measured phonon we took from memory), and holes, edges of d or f bands and compounds of Pb, Bi or Po weren't tested."}, "notes": ["Spin–orbit coupling is left out. Where an edge is made of the levels of As, other than s levels, it can change that carrier's mass severalfold, and the other values change with the mass.", "Masses are in electron masses, at the polar phonons' energy from each band edge, and α is the Fröhlich coupling. The model leaves out short-range forces, which can trap a carrier whatever its α.", "Here k is in the reciprocal vectors of the cell that is given.", "The remaining notes are on the crystal's structure and ground state.", "The gap of a halide in r²SCAN+rVV10 is typically 25 to 35% too narrow, by our tests."], "caution": "Some of these results are doubtful; see the notes after them.", "values": {"electron_frohlich_coupling": 5.67, "electron_polaron_binding_meV": null, "electron_polaron_mass_m_e": null, "hole_frohlich_coupling": null, "hole_polaron_binding_meV": null, "hole_polaron_mass_m_e": null, "mean_longitudinal_polar_phonon_meV": 34}, "structure": {"cell": {"a": 4.907, "b": 5.307, "c": 9.556, "alpha": 76.6, "beta": 74.54, "gamma": 62.52}, "sites": [["Ba", "1a", 0, 0, 0], ["As", "1a", 0.4859, 0.5433, 0.2646], ["As", "1a", 0.9002, 0.6747, 0.7371], ["F", "1a", 0.0508, 0.512, 0.9065], ["F", "1a", 0.1001, 0.8836, 0.7138], ["F", "1a", 0.0845, 0.7476, 0.2861], ["F", "1a", 0.2105, 0.407, 0.652], ["F", "1a", 0.4546, 0.4612, 0.0965], ["F", "1a", 0.4509, 0.2412, 0.3538], ["F", "1a", 0.5191, 0.8523, 0.1496], ["F", "1a", 0.5228, 0.6446, 0.4104], ["F", "1a", 0.5892, 0.9331, 0.8489], ["F", "1a", 0.6913, 0.4653, 0.7942], ["F", "1a", 0.7356, 0.8453, 0.5885], ["F", "1a", 0.8889, 0.3548, 0.2093]], "relaxed_in": "r²SCAN+rVV10", "starting_structure": "a guess, made by putting other elements into another crystal's structure, and relaxing or resizing it with learned potentials"}, "ground_state": {"method": "r²SCAN+rVV10", "program": "dft", "energy_above_hull_meV_per_atom": 0, "magnetic_order": "none"}, "notes_on_the_results": {"notes": ["ε∞ is 2.04 and ε₀ is 4.54, and 1/ε∞ − 1/ε₀, as a mean over directions, is 0.268. The longitudinal polar modes that screen most lie between 11 and 95 meV. One mean stands for them only roughly.", "Electrons, at Γ: the conductivity mass is 0.93, and α uses ⟨√m⟩² = 0.93. Summed over the polar modes, α is 5.67, and with a mean phonon of 34 meV the length √(ħ/2mω) is 11.0 Å. The polaron is bound by 212 meV, and its mass is 5.2. The polaron's binding and mass count as no value, since so strongly coupled a carrier may well trap itself and hop, which a large polaron's model doesn't describe.", "Holes, at the zone-boundary point k = (0, 0.5, 0.5): the conductivity mass is 15, and α uses ⟨√m⟩² = 25. Summed over the polar modes, α is 30.05, and with a mean phonon of 33 meV the length √(ħ/2mω) is 2.2 Å. The polaron is bound by 3270 meV, and its mass is 1400000. With the band's anisotropy, the coupling is taken to add to the polaron's mass as α = 46.78 would in a round band. By direction and band, the masses run from about 5.2 to 220 or more, so one mass stands for them only roughly. The polaron's binding and mass are unsure, since so strongly coupled a carrier may well trap itself and hop, which a large polaron's model doesn't describe. None of these numbers for the holes counts as a value, since in r²SCAN+rVV10 another valley at a point near k = (−0.04, 0.31, 0.41), or a flat stretch of the band, lies within 0.05 eV of their edge, and the model leaves that out."]}, "run_times": {"this_property": ["r²SCAN+rVV10 finite-difference Γ-point phonons with their ground state (15 atoms, 60 k-points): 3.5 min on 16 vCPUs (AMD EPYC).", "r²SCAN DFPT permittivity and Born charges with their ground state (15 atoms, 60 k-points, further k-points of its own for the field's response): 15 s on 16 vCPUs (AMD EPYC).", "r²SCAN+rVV10 single point with band energies, 4 runs (15 atoms, 60 k-points): from 10 s (bands at 37 k-points) to 21 s (bands at 189 k-points) on 16 vCPUs (AMD EPYC), summing to 60 s.", "Together these used 75 vCPU-minutes."]}}